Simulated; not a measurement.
{"formula": "YbRu2Al10", "space_group": "Cmcm", "property": "Bader charges", "method": {"name": "r²SCAN, with Bader's analysis of the density", "program": "our DFT code", "known_error": "In our tests on over 100 crystals, our DFT code's and VASP's mean charges of an element differed by 0.01 e in the median, and by about 0.3 e at most, in perchlorates, where our DFT code's match a calculation with all the electrons."}, "notes": ["Sites are numbered by element in the order of the structure's list, and are given only where an element's atoms differ by 0.05 e or more.", "A Bader charge is not an oxidation state: in a salt it's usually smaller, and in an alloy it also counts how the atoms share the space.", "Our own script averages the atoms' charges, and gives any maximum of the density on a bond between two like atoms of a non-metal or metalloid to those atoms.", "Electrons between the atoms, as in an electride, count as an atom's unless the density has a maximum there.", "The values leave out spin–orbit coupling.", "The remaining notes are on the crystal's structure and ground state.", "r²SCAN binds trivalent Yb too weakly, by about 0.6 eV for each Yb atom beyond its usual error, and divalent YbCl₂ by 0.4, in our tests against measurement. It also puts Yb's filled 4f levels too high, which narrows the gap of a compound of divalent Yb or closes it."], "caution": "The crystal's structure or ground state is in some doubt; see the notes after the results.", "structure": {"cell": {"a": 9.021, "b": 10.209, "c": 9.052}, "sites": [["Yb", "4c", 0, 0.123, 0.25], ["Ru", "8d", 0.25, 0.25, 0], ["Al", "8e", 0.2254, 0, 0], ["Al", "8f", 0, 0.1569, 0.5992], ["Al", "8f", 0, 0.376, 0.049], ["Al", "8g", 0.1512, 0.629, 0.25], ["Al", "8g", 0.2255, 0.3632, 0.25]], "relaxed_in": "r²SCAN", "starting_structure": "a calculated one from the Materials Project"}, "values": {"mean_charges_e": {"Yb": 1.34, "Ru": -5.39, "Al": 0.94}, "charges_of_unlike_sites_e": {"Al1": 1.24, "Al2": 0.86, "Al3": 0.91, "Al4": 0.7, "Al5": 1.01}, "mean_basin_volumes_Å3": {"Yb": 15.9, "Ru": 37.7, "Al": 11.7}}, "ground_state": {"method": "r²SCAN", "program": "our DFT code", "energy_above_hull_meV_per_atom": 0, "magnetic_order": "none"}, "notes_on_the_results": {"notes": ["The remaining notes are on the crystal's structure and ground state.", "Spin–orbit coupling takes the ground state's density of states at the Fermi level from 0.40 to 0.56 per eV per atom. So large a change may come from a sharp peak, and is then unreliable."]}, "run_times": {"this_property": ["Our DFT code, r²SCAN single point with Bader charges (26 atoms, 240 k-points): 57 s on 16 vCPUs (AMD EPYC)."]}}